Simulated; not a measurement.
{"step": "N2* → 2 N*", "covered_by": "Si*, 24 in the cell, or 15.6 a nm²", "face": "NbSi₂(10-12)", "about": "Part of a network of reactions for the thermal atomic layer deposition of NbSi2 on itself. The slab was cut from the crystal at rev-vdW-DF2's lattice (a = 4.810, c = 6.607 Å), and is 7.6 Å thick, with its lowest 52% of atoms held and Si outermost. In rev-vdW-DF2 it had the lowest surface energy, by only 1 to 3%, of 24 endings of 6 low-index faces that aren't polar, each in its smallest cell, at chemical potentials midway between those of the film's equilibria with its two neighbouring solids. In rev-vdW-DF2's tests of this slab with Cl, CO and an adatom, a finer k-mesh than the energies' moved an energy of adsorption by up to 0.006 eV (0.5%), a wider cell (where the site was the same) by 0.01 eV (1.0%), and more held layers by 0.03 eV (2.5%), where the percentages are of those energies' mean size.", "method": "Plane-wave PAW DFT in our DFT code. rev-vdW-DF2 made the structures and vibrations, from starts that learned potentials proposed, and r²SCAN+rVV10, optB88-vdW and RPBE are single points on those structures. optB88-vdW is close kin to rev-vdW-DF2, so their agreement shows little. RPBE has no dispersion, so it binds large fragments too weakly, to the slab and to each other. A star marks what is adsorbed. Energies are electronic, with no zero-point energy unless they say so. PET-MAD ran with D3 dispersion. The slab is Nb27Si60, with its lowest 45 atoms held, in a cell of 1.53 nm² by 25 Å, with a dipole correction. Its k-mesh is 2×2 shifted for structures and 3×3 shifted for energies, which are extrapolated from a Gaussian smearing of 0.2 eV. Each energy had a search for lower electronic states. rev-vdW-DF2's also tested for a magnet, and the other methods have spin only where it found one. In a bond or a structure the slab's atoms are marked (s) and the layer's (l), and z is from the slab's highest atom under the layer alone. Atoms count as bonded within 1.22 times the sum of their covalent radii plus 0.1 Å, and hollows of different stacking aren't told apart. Wavenumbers are with the slab held still, so by the reduced mass the stretch of a bond to one of its atoms is too low, by up to about half where that atom is much the lighter. The layer is held still too, so the stretch of a heavy atom's bond to one of its light atoms can be several times too low. The layer serves as the surface. Its atoms stay near their places in the lowest arrangement found in which all touch the slab, and none of the slab's moves by over about 1.8 Å. Each energy is taken against that layer alone. Whatever the equation names is added to the whole layer. Whether such a layer would form, or last at a process's temperature, isn't tested here. Each reactant and product is at its lowest found, in a cell of its own with the whole layer.", "the_layer_alone_in_rev-vdW-DF2": {"copies_by_their_bonds": {"Si to 1 Nb and 1 Si": 9, "Si to 1 Si": 5, "Si to 1 Nb and 3 Si": 3, "Si to 2 Nb and 1 Si": 2, "Si to 2 Nb and 2 Si": 2, "Si to 2 Nb and 4 Si": 1, "Si to 1 Nb and 2 Si": 1, "Si to 2 Si": 1}, "contacts_of_bonding_length_between_copies": {"Si–Si": 39}, "it_rebuilds_the_face": "It moves atoms of the slab by up to about 0.9 Å."}, "search": "The learned potential PET-MAD began 18 scans and 40 guesses with the bonds half made, and refined the lowest. Another search began from a low pose of N2* that DFT had relaxed. DFT tried only the lowest few paths, and a lower one may exist. Moves between sites are taken to be faster than the step.", "known_errors": ["Against 15 barriers of small molecules on Ru, Rh, Ir and NiAl, derived from measurements (three are those of functionals that match molecular beams, one of them RPBE), the mean absolute error was 0.41 eV (46% of the mean size) in rev-vdW-DF2, 0.50 (55%) in r²SCAN+rVV10, 0.35 (39%) in optB88-vdW and 0.16 (18%) in RPBE. On average rev-vdW-DF2 put the 7 from the gas 0.56 eV (77%) too low, the 5 splittings on the surface 0.29 eV (31%) too low and the 3 recombinations 0.28 eV (22%) too high. In rev-vdW-DF2, 29 differences between them of over 0.2 eV (0.87 on average) were 58% off, and 86% had the right sign. So rev-vdW-DF2 missed our pass mark (0.2 eV and 25%, with differences under 50% off and 85% right in sign). RPBE met it. Trends between faces are barely tested. No measured case had a halogen, a precursor or a large ligand, or was on Mo or a silicide.", "That check is of clean faces. Among spectators only two values were checked, water's binding among O on Ru and CO's barrier to burning among O on Rh (with 0.44 of a layer, against the measured 0.5), and the mean absolute error was 0.18 eV (20% of the mean size) in rev-vdW-DF2, 0.33 (37%) in r²SCAN+rVV10, 0.18 (21%) in optB88-vdW and 0.27 (30%) in RPBE. These are too few for a pass.", "A lower arrangement may exist. A fragment that is no step's reactant has seldom had such a start.", "Of 161 random states and tops on covered faces, a search twice as long from another seed found one lower by over 0.1 eV for 29 (18%), by 1.12 eV at most, and only a higher one for 25. It found one for 1 of the 2 that had none.", "In 14 random cases with no spin in the narrower cells, VASP's r²SCAN+rVV10 gave the saddles' heights over their two ends within 0.008 eV of this program's on average (1.0% of their mean size), and 0.04 eV at worst."], "outcome": "The top is a saddle that was converged on DFT's forces, with a negative curvature along its mode. DFT relaxations from its two sides gave the structures before and after it. Those could stop at 0.05 eV/Å, so either may be a shelf and no true minimum.", "top_above_the_reactants_eV": {"covered": {"r²SCAN+rVV10": 1.22, "optB88-vdW": 1.71, "RPBE": 1.94}, "clean": {"rev-vdW-DF2": 0.6, "r²SCAN+rVV10": 0.68, "optB88-vdW": 0.56, "RPBE": 1.04}}, "top_above_the_free_molecule_eV": {"covered": {"rev-vdW-DF2": 0.63, "r²SCAN+rVV10": 0.52, "optB88-vdW": 0.69, "RPBE": 1.48, "range": "0.96 eV, 116% of their mean size (0.17 eV without RPBE)", "signs": "agree"}, "clean": {"rev-vdW-DF2": 0.15, "r²SCAN+rVV10": 0.23, "optB88-vdW": 0.12, "RPBE": 1.0}}, "top_above_the_products_eV": {"covered": {"r²SCAN+rVV10": 2.65, "optB88-vdW": 2.38, "RPBE": 2.63}, "clean": {"rev-vdW-DF2": 2.64, "r²SCAN+rVV10": 2.76, "optB88-vdW": 2.73, "RPBE": 2.48}}, "reaction_energy_eV": {"covered": {"r²SCAN+rVV10": -1.43, "optB88-vdW": -0.67, "RPBE": -0.69, "signs": "agree"}, "clean": {"rev-vdW-DF2": -2.04, "r²SCAN+rVV10": -2.08, "optB88-vdW": -2.17, "RPBE": -1.44}}, "rise_of_the_top_from_the_clean_face_eV": {"rev-vdW-DF2": 0.48, "r²SCAN+rVV10": 0.29, "optB88-vdW": 0.57, "RPBE": 0.48, "range": "0.28 eV, 62% of their mean size (0.28 eV without RPBE)", "signs": "agree"}, "rates": {"about": "By transition-state theory, at kT/h over the highest in free energy of the top and the two sides, with no tunnelling, diffusion or count of equivalent paths. Where two fragments meet, a constant is per site, and is to be multiplied by both coverages. The adsorbate's atoms vibrate harmonically on a rigid slab, with imaginary modes and those under 50 cm⁻¹ raised to that, which understates the entropy of what is loosely bound. They leave out the layer's own vibrations and the entropy of its arrangements.", "°C": [200, 300, 400], "forward": {"rev-vdW-DF2_zero_point_change_to_the_top_eV": 0.01, "rev-vdW-DF2_prefactor_over_the_top_at_300_°C_per_s": "2.6e+09", "log10_rate_constant_per_s": {"rev-vdW-DF2": [-5.7, -3.2, -1.4], "r²SCAN+rVV10": [-3.6, -1.4, 0.1], "optB88-vdW": [-8.8, -5.7, -3.6], "RPBE": [-11.2, -7.7, -5.3], "range": [7.6, 6.3, 5.4], "range_without_RPBE": [5.2, 4.3, 3.7]}}, "backward": {"rev-vdW-DF2_zero_point_change_to_the_top_eV": -0.04, "rev-vdW-DF2_prefactor_over_the_top_at_300_°C_per_s": "1.2e+13", "log10_rate_constant_per_s": {"rev-vdW-DF2": [-15.1, -10.1, -6.6], "r²SCAN+rVV10": [-14.8, -9.9, -6.4], "optB88-vdW": [-11.9, -7.5, -4.4], "RPBE": [-14.6, -9.7, -6.3], "range": [3.2, 2.6, 2.2], "range_without_RPBE": [3.2, 2.6, 2.2]}}, "from_the_gas": {"about": "Of an ideal gas that is trapped at every collision, and then either leaves or takes this step, on 15 sites a nm².", "collisions_per_site_and_s_at_10_Pa": [15000.0, 14000.0, 13000.0], "log10_chance_per_collision": {"rev-vdW-DF2": [-10.7, -9.5, -8.6], "r²SCAN+rVV10": [-9.5, -8.5, -7.7], "optB88-vdW": [-11.3, -10.0, -9.0], "RPBE": [-19.7, -16.9, -14.9], "range": [10.2, 8.4, 7.2], "range_without_RPBE": [1.8, 1.5, 1.3]}}}, "in_rev-vdW-DF2": {"apart": {"N2*": "no bond to the slab", "N*": "N to 3 Si"}, "along_the_path": {"before": {"eV_against_the_top_on_the_structures_mesh": -0.68, "parting_N1–N2_Å": 1.44, "bonded": "N to 2 Si (×2)"}, "top": {"eV_against_the_top_on_the_structures_mesh": 0.0, "parting_N1–N2_Å": 2.0, "bonded": "N to 2 Si (×2)"}, "after": {"eV_against_the_top_on_the_structures_mesh": -3.17, "parting_N1–N2_Å": 2.78, "bonded": "N to 3 Si (×2)"}}, "at_the_top": {"bonds_to_the_slab_Å": {"N1–Si(l)": [1.7, 1.71], "N2–Si(l)": [1.74], "N2–Si(s)": [1.75]}, "bader_charge_e": -3.4, "bader_charges_e": {"N1": -1.72, "N2": -1.69}, "work_function_eV": {"the_layer_alone": 4.73, "with_it": 4.84}, "wavenumbers_cm-1": "465i 261 381 537 685 864", "structure_Å": "N1 0.00 0.00 2.21; N2 1.83 0.58 1.65; Si(l) -0.85 1.38 1.68; Si(l) 0.02 -1.60 1.61; Si(s) 1.61 1.36 0.10; Si(l) 2.58 -0.87 1.09"}}, "notes": ["N2* is bound differently on the clean face (N to 1 Nb), so the two faces' values are of unlike states."], "doubts": ["Some of these results are doubtful; see the notes after them."], "notes_on_the_results": {"doubts": ["N2* moves distant atoms of the slab or the layer by up to 1.28 Å, so its energy may include a change of the face itself.", "In rev-vdW-DF2 1 of 5 starts of N2* didn't stay as they were. The lowest of those moved an atom of the surface by 1.8 Å, 0.02 eV below the given state, which may be short-lived.", "N* moves an atom of the slab or the layer by 1.25 Å, so it doesn't simply lie on the face as that was cut.", "N* on the clean face moves an atom of the slab by 0.78 Å, so it doesn't simply lie on the face as that was cut.", "The layer itself may not last. In rev-vdW-DF2 a structure of it in which a copy rose out of contact with the slab lay 0.68 eV lower, and was set aside."]}, "run_times": ["a search for a fragment's layers with the learned potential PET-MAD (120 atoms): 4,608 s on 16 vCPUs (AMD EPYC).", "anneals by molecular dynamics, and relaxations with a learned potential, and not DFT (111 atoms): 106 s on one shared H100.", "relaxations with a learned potential, and not DFT (111 atoms): 2 s on one shared H100.", "rev-vdW-DF2 relaxation of a slab in our DFT code, 8 runs (111 atoms): 88 to 212 s each on 16 vCPUs (AMD EPYC, Intel Xeon).", "rev-vdW-DF2 single point on a slab in our DFT code, with a search for lower electronic states, 3 runs (111 to 113 atoms): 44 to 578 s each on 16 vCPUs (AMD EPYC, Intel Xeon).", "a search for a fragment's poses with the learned potential PET-MAD (113 atoms): 250 s on 16 vCPUs (Intel Xeon).", "a search for a step's saddles with the learned potential PET-MAD, 2 runs (113 atoms): 2,039 to 2,093 s each on 16 vCPUs (AMD EPYC).", "rev-vdW-DF2 search for a saddle and its ends in our DFT code, with the learned potential PET-MAD choosing the steps, 2 runs (113 atoms): 1,163 to 4,710 s each on 16 vCPUs (Intel Xeon).", "r²SCAN+rVV10 single point on a slab in our DFT code, with a search for lower electronic states, 2 runs (111 to 113 atoms): 170 to 206 s each on 16 vCPUs (AMD EPYC).", "optB88-vdW single point on a slab in our DFT code, with a search for lower electronic states, 2 runs (111 to 113 atoms): 43 to 128 s each on 16 vCPUs (AMD EPYC, Intel Xeon).", "RPBE single point on a slab in our DFT code, with a search for lower electronic states, 2 runs (111 to 113 atoms): 38 to 77 s each on 16 vCPUs (AMD EPYC, Intel Xeon).", "rev-vdW-DF2 force constants of an adsorbate by finite differences in our DFT code (113 atoms): 332 s on 16 vCPUs (Intel Xeon)."]}